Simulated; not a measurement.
{"formula": "CaSmCuO3Cl", "space_group": "P4/nmm", "property": "orbital make-up of the electronic states", "method": {"name": "r²SCAN+U (U = 3 eV on Cu), with Löwdin's projections of the states", "program": "our DFT code", "known_error": "In our tests on eleven compounds of Cr to Ni, VASP's U, which acts on other orbitals than our DFT code's, gave the d states 1 to 9 points more of the valence edge, in one made the lowest empty state another band's, and moved the d states' centre up by up to 0.4 eV and the anion's p down by up to 0.6 in the five where those were compared, while another choice of orbitals often changes a share by 10 to 60% of itself."}, "notes": ["Our DFT code projects the states on free atoms' orbitals, made orthogonal by Löwdin's method, and our own script averages over energy, so counts and shares are approximate.", "A shell's centre is the mean energy of the middle 80% of its filled states, over all its element's atoms, and its marks are the means around their 10% and 90% points. Its count includes its share of the bonds, so a formally empty shell has one too.", "What a shell has below the lowest energy that is counted, as in the 2s bands of N, O and F, is left out, so its count can be short.", "Energies are from the valence-band top, and states are counted down to −12 eV. A shell may have gaps between its marks, so its centre is a mean and needn't be a level. Weight in a distant band can pull a mark far out, and the centre too.", "The U lowers the filled states of the shell that it acts on and raises the empty ones, so these figures depend on its size.", "The shares of the highest filled and the lowest empty state are means over any states that are degenerate with them. Those within 0.3 eV can differ, since a flatter band nearby can outweigh that state.", "The rest of the states lies in shells that aren't named, such as most elements' outer s, or in no orbital, as between the atoms. Most metals' empty p shells aren't projected on, so their neighbours' counts and shares take in part of that weight.", "The empty d shell of Ca is projected on for the shares, and not for the counts.", "The d shells of Ca and Sm are wide enough to take in part of the neighbours' states, so their weight in the filled states can be too high.", "The remaining notes are on the crystal's structure and ground state.", "Sm is calculated as trivalent, with its 4f electrons held in the core, so their moment and levels are left out. Its PAW file is pslibrary's, regenerated with an added f projector that was set by agreement with VASP.", "Sm's empty 4f level may really lie below the conduction band, and narrow the gap.", "In our tests on ten oxides and oxychlorides of divalent Cu, the gap in r²SCAN with a U missed measured ones by 0.4 eV on average, and was from 1.0 too narrow to 0.4 too wide.", "r²SCAN+U can choose the wrong magnetic order, or give one to a crystal that really has none."], "caution": "The crystal's structure or ground state is in some doubt; see the notes after the results.", "values": {"filled_shells": {"Sm 5d": {"electrons_per_atom": 1.3, "centre_eV": -2.62, "lower_mark_eV": -4.3, "upper_mark_eV": -1.3}, "Cu 3d": {"electrons_per_atom": 9.2, "centre_eV": -3.75, "lower_mark_eV": -5.4, "upper_mark_eV": -1.5}, "O 2p": {"electrons_per_atom": 5.1, "centre_eV": -2.25, "lower_mark_eV": -4.9, "upper_mark_eV": -0.8}, "Cl 3p": {"electrons_per_atom": 5.7, "centre_eV": -3.03, "lower_mark_eV": -4.4, "upper_mark_eV": -1.7}}, "shares_within_0.3_eV_of_the_valence_band_top_percent": {"O 2p": 73, "Cu 3d": 21, "Cl 3p": 1, "the rest": 4}, "shares_within_0.3_eV_of_the_conduction_band_bottom_percent": {"Cu 3d": 65, "O 2p": 18, "Cl 3p": 1, "Ca 3d": 1, "the rest": 14}, "shares_of_the_highest_filled_state_percent": {"O 2p": 77, "Cu 3d": 20, "Cl 3p": 1, "the rest": 3}, "shares_of_the_lowest_empty_state_percent": {"Cu 3d": 67, "O 2p": 13, "Cl 3p": 2, "Ca 3d": 1, "the rest": 16}}, "structure": {"origin_choice": 2, "cell": {"a": 3.894, "c": 13.479}, "sites": [["Ca", "2c", 0.25, 0.25, 0.3369], ["Sm", "2c", 0.25, 0.25, 0.0894], ["Cu", "2c", 0.25, 0.25, 0.7769], ["O", "2a", 0.75, 0.25, 0], ["O", "4f", 0.75, 0.25, 0.2244], ["Cl", "2c", 0.25, 0.25, 0.576]], "relaxed_in": "r²SCAN+U (U = 3 eV on Cu)", "starting_structure": "a calculated one from the Materials Project"}, "ground_state": {"method": "r²SCAN+U", "program": "our DFT code", "energy_above_hull_meV_per_atom": 0, "magnetic_order_without_4f_moments": "antiferromagnetic"}, "notes_on_the_results": {"notes": ["The remaining notes are on the crystal's structure and ground state.", "The electrons with a U may settle in several states, and this is the lowest that a search found in this cell."]}, "run_times": {"this_property": ["Our DFT code, r²SCAN+U single point with density of states, 2 runs (28 atoms, 75 k-points, 500-point k-mesh for the density of states, spin-polarised): 1.9 to 2.0 min each on 16 vCPUs (AMD EPYC).", "Of these, the runs added for the analysis of the shells (methods run: r²SCAN+U) used 31 vCPU-minutes.", "Of these, the runs added for the analysis of the band edges (methods run: r²SCAN+U) used 33 vCPU-minutes.", "A calculation may also rest on runs that weren't added for it."]}}